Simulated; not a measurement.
{"formula": "Li4Ca(BO3)2", "space_group": "Pnnm", "property": "refractive index and optical absorption", "method": {"name": "r²SCAN by independent particles, moved to HSE06's gap, without excitons, local fields, phonons or spin–orbit coupling", "program": "dft", "known_error": "In our tests on 54 crystals with direct gaps over 1.2 eV, it missed the refractive index measured below the gap by 3% on average, while Abbe numbers were about a quarter too high, and absorption near the edge was often only half the measured."}, "notes": ["The onsets share the error of HSE06's gap. In our tests on 19 crystals other than halides to which it gave over 6 eV, HSE06 missed the measured gap, mostly an edge of absorption, by 0.65 eV on average, and was usually too narrow.", "The remaining notes are on the crystal's structure and ground state.", "The gap in r²SCAN is typically 20 to 30% too narrow, by our tests."], "values": {"refractive_index_at_long_wavelengths": 1.6, "electronic_permittivity": 2.55, "refractive_index_at_589_nm": 1.61, "refractive_index_at_589_nm_by_polarisation": {"along a": 1.64, "along b": 1.62, "along c": 1.57}, "birefringence_at_long_wavelengths": 0.064, "birefringence_at_589_nm": 0.067, "abbe_number": 68, "onset_of_direct_absorption_at_1_per_μm_eV": 7.26, "onset_above_band_gap_eV": 0.58, "onset_of_direct_absorption_at_10_per_μm_eV": 8.05, "direct_absorption_at_589_nm_per_μm": 0, "efficiency_of_an_ideal_solar_cell_0.5_μm_thick_by_direct_absorption_percent": 0.0}, "structure": {"cell": {"a": 8.055, "b": 9.211, "c": 3.464}, "sites": [["Li", "4g", 0.169, 0.4523, 0], ["Li", "4g", 0.4854, 0.8019, 0], ["Ca", "2a", 0, 0, 0], ["B", "4g", 0.2274, 0.7098, 0], ["O", "4g", 0.0711, 0.6499, 0], ["O", "4g", 0.2526, 0.8584, 0], ["O", "4g", 0.3647, 0.6188, 0]], "relaxed_in": "r²SCAN", "starting_structure": "a calculated one from the Materials Project"}, "ground_state": {"method": "r²SCAN", "program": "dft", "energy_above_hull_meV_per_atom": 0, "magnetic_order": "none"}, "notes_on_the_results": {"notes": ["Every transition is moved up by 1.17 eV, which makes the least direct gap 6.70 eV, as in HSE06. That is also its band gap, to within 0.02 eV.", "The transition across r²SCAN's least direct gap, at Γ, is forbidden or nearly so: its Kane energy 2|p|²/m is under 0.01 eV. The first transition at that point whose mean Kane energy is 1 eV or more lies 0.60 eV higher.", "Direct absorption that is under 1 per μm, but can still matter in a thick piece, begins at the least direct gap of 6.70 eV.", "Some polarisation reaches 1 per μm at 7.24 eV, and at 7.77 eV all of them do, a spread of 0.53 eV. By axis, it is first reached at 7.27 eV along a, 7.24 eV along b and 7.77 eV along c.", "Up to 14 eV, the mean ε₂, smoothed, has peaks of 3.3 at 9.9 eV, 3.2 at 11.0 eV and 2.5 at 13.6 eV."]}, "run_times": {"this_property": ["HSE06 single point with band energies (26 atoms, 24 k-points, bands at 5 k-points): 16 s on 16 vCPUs (AMD EPYC).", "r²SCAN single point with independent-particle optics, 2 runs (26 atoms, 72 k-points): 17 s (1 k-point for the optics, 56 empty bands) and 5.9 min (77 empty bands) on 4 vCPUs (AMD EPYC).", "Together these used 29 vCPU-minutes."]}}